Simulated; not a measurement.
{"formula": "LaVSe4", "space_group": "P-1", "property": "effective masses", "method": {"name": "r²SCAN+rVV10 without spin–orbit coupling or phonons, as the bare bands' conductivity masses, averaged over each edge's carriers at 300 K", "program": "The DFT code and BoltzTraP2 26.3.1", "known_error": "In our tests against HSE06 with spin–orbit coupling, r²SCAN's mean masses were 8% off for the electrons of 12 semiconductors and 13% off for the holes of nine, which were mostly too light."}, "notes": ["A carrier's mass is the harmonic mean over directions.", "The distance to the next band is the least at one k-point, among the states within 0.1 eV of the edge.", "Coordinates of k are in the reciprocal axes of the conventional cell.", "The remaining notes are on the crystal's structure and ground state.", "The gap in r²SCAN+rVV10 is typically 20 to 30% too narrow, by our tests."], "values": {"electron_mass_mₑ": 2.2, "electron_masses_by_direction_mₑ": {"at 2° from a": 1.0, "at 6° from the normal to the ac plane": 3.0, "at 7° from c": 20}, "electron_mass_within_layers_mₑ": 1.5, "electron_density_of_states_mass_mₑ": 3.6, "effective_density_of_conduction_states_at_300_K_per_cm3": 1.7e+20, "conduction_bottom_at": "zone-boundary point k = (0, 0, 0.5)", "distance_to_the_next_conduction_band_eV": 0.19, "hole_mass_mₑ": 1.2, "hole_masses_by_direction_mₑ": {"at 5° from a": 0.67, "at 7° from [011]": 1.7, "at 8° from [01−1]": 2.8}, "hole_mass_within_layers_mₑ": 1.0, "hole_density_of_states_mass_mₑ": 2.2, "effective_density_of_valence_states_at_300_K_per_cm3": 7.9e+19, "valence_top_at": "near k = (0, 0.31, 0.24)", "distance_to_the_next_valence_band_eV": 0.12}, "structure": {"cell": {"a": 6.881, "b": 7.057, "c": 7.202, "alpha": 88.35, "beta": 87.15, "gamma": 85.49}, "sites": [["La", "2i", 0.2221, 0.2154, 0.0696], ["V", "2i", 0.2439, 0.714, 0.2076], ["Se", "2i", 0.0257, 0.0889, 0.7276], ["Se", "2i", 0.237, 0.6246, 0.9059], ["Se", "2i", 0.2524, 0.4605, 0.3988], ["Se", "2i", 0.5088, 0.0973, 0.7462]], "relaxed_in": "r²SCAN+rVV10", "starting_structure": "a calculated one from the Open Quantum Materials Database"}, "ground_state": {"method": "r²SCAN+rVV10", "program": "dft", "energy_above_hull_meV_per_atom": 137, "magnetic_order": "none"}, "run_times": {"this_property": ["r²SCAN+rVV10 single point with band energies, 5 runs (12 atoms, 36 k-points): from 13 s (bands at 74 k-points) to 25 s (bands at 320 k-points) on 16 vCPUs (AMD EPYC), summing to 1.7 min.", "r²SCAN+rVV10 single point with band energies (12 atoms, 36 k-points, bands at 1 k-point): 15 s on 4 vCPUs (AMD EPYC).", "BoltzTraP2, band interpolation and Boltzmann transport (12 atoms, 7 bands, 601 irreducible k-points): 10 s on 4 vCPUs (AMD EPYC).", "Together these used 29 vCPU-minutes."]}}